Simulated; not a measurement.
{"formula": "SrVMoO6", "space_group": "P1", "property": "magnetic ordering temperature, exchange couplings and magnons", "method": {"name": "r²SCAN+U (U = 1 eV on V and 2.7 eV on Mo) fit to collinear orders' energies, with a classical Monte Carlo", "program": "The DFT code and UppASD 6.0.2", "known_error": "On oxides and fluorides with a U it was mostly too low, and came within a quarter of the measured ordering temperature for 7 of 9 in our first test but only 1 of 11 in a second, where it gave 0.1 to 2 times the measured one, and it was far too high for a ferromagnetic iodide."}, "notes": ["These values belong to the calculated collinear order, which may well not be the real one, and another order would have others.", "The couplings are from the energies of collinear orders, with the relaxed crystal held. 20 runs were made, in cells of up to 36 atoms. The k-meshes have 24 to 50 points.", "The Curie–Weiss temperature is much rougher than an ordering temperature, and can have the wrong sign where couplings compete.", "A coupling's neighbours are the number of such pairs that an atom of its first site has, on average.", "With the same couplings, quantum spins S would have mean-field and Curie–Weiss temperatures (S + 1)/S times as large as these classical ones.", "With a U the couplings and magnons may still be too strong. Classical spins order too low, which can hide that in the temperature.", "The remaining notes are on the crystal's structure and ground state.", "r²SCAN+U can choose the wrong magnetic order, or give one to a crystal that really has none.", "A U can give moments to a compound with one d electron that really has none, as it does the metal SrVO₃, and VO₂, whose ions really pair."], "caution": "The crystal's structure or ground state is in some doubt; see the notes after the results.", "structure": {"cell": {"a": 5.067, "b": 5.121, "c": 5.338, "alpha": 90.75, "beta": 91.43, "gamma": 118.07}, "sites": [["Sr", "1a", 0, 0, 0], ["V", "1a", 0.3291, 0.6701, 0.4457], ["Mo", "1a", 0.6563, 0.317, 0.5235], ["O", "1a", 0.0035, 0.3673, 0.678], ["O", "1a", 0.0034, 0.6081, 0.284], ["O", "1a", 0.3802, 0.0017, 0.6888], ["O", "1a", 0.4078, 0.3837, 0.2757], ["O", "1a", 0.6221, 0.6167, 0.6872], ["O", "1a", 0.6173, -0.0036, 0.2845]], "relaxed_in": "r²SCAN+U (U = 1 eV on V and 2.7 eV on Mo)", "starting_structure": "a calculated one from the Alexandria database"}, "values": {"curie_temperature_K": 6.3, "mean_field_temperature_K": 9.6, "curie_weiss_temperature_K": 9.6, "model_keeps_the_order": true, "magnon_bandwidth_meV": 8.1, "spin_wave_stiffness_meV_Å2": 16, "exchange_stiffness_pJ_per_m": 0.05, "mean_spins_with_what_they_induce_μB": {"V": 1.0}, "chief_couplings": [{"pair": "V–V", "distance_Å": 5.07, "neighbours": 2, "J_meV": 0.61}, {"pair": "V–V", "distance_Å": 5.12, "neighbours": 2, "J_meV": 0.18}, {"pair": "V–V", "distance_Å": 5.24, "neighbours": 2, "J_meV": 0.36}, {"pair": "V–V", "distance_Å": 5.34, "neighbours": 2, "J_meV": 0.03}, {"pair": "V–V", "distance_Å": 7.27, "neighbours": 2, "J_meV": 0.02}, {"pair": "V–V", "distance_Å": 7.35, "neighbours": 4, "J_meV": 0.02}]}, "ground_state": {"method": "r²SCAN+U", "program": "dft", "energy_above_hull_meV_per_atom": 94, "magnetic_order": "ferromagnetic", "kind_of_order_is_decided_in_this_method": false}, "notes_on_the_results": {"notes": ["They are fitted to E = −Σ J e·e over pairs of unit vectors, so a positive J favours parallel spins. There are 7 couplings, out to 7.3 Å, which take in those of longer bonds. The fit misses the energies by 0.01 meV per spin, where those energies span 2.0 meV per spin.", "All of one atom's couplings add up to: V +2.48 meV.", "In the model this order is stable against every small turn, so no spiral, canting or other order lies lower.", "The magnons are from linear spin-wave theory without anisotropy. Their stiffness is the geometric mean of three principal values that run from 4.8 to 41 meV Å².", "The remaining notes are on the crystal's structure and ground state.", "The magnetic order is undecided, since the lowest states are too close to rank with confidence."]}, "run_times": {"this_property": ["r²SCAN+U single point, 20 runs (spin-polarised): from 12 s (18 atoms, 36 k-points) to 42 s (36 atoms, 3×3×3 k-mesh) on 16 vCPUs (AMD EPYC), summing to 6.9 min.", "UppASD, classical Heisenberg Monte Carlo temperature scan with the model's ground state and spin waves (1 spin and 7 couplings per cell, supercells of some thousands of spins): 19 s on 16 vCPUs (AMD EPYC).", "Together these used 1.9 vCPU-hours."]}}